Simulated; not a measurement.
{"formula": "CeCoPH", "space_group": "P4/nmm", "property": "orbital make-up of the electronic states", "method": {"name": "r²SCAN, with Löwdin's projections of the states", "program": "our DFT code", "known_error": "In our tests on 61 crystals, our DFT code and VASP agreed within 0.05 eV on a centre and 1 point on a share nine times in ten, but another choice of orbitals often changes a share by 10 to 60% of itself, and typically moves a centre by 0.1 eV, or by 0.3 for an early metal's d and 0.7 for a metal's p."}, "notes": ["Our DFT code projects the states on free atoms' orbitals, made orthogonal by Löwdin's method, and our own script averages over energy, so counts and shares are approximate.", "A shell's centre is the mean energy of the middle 80% of its filled states, over all its element's atoms, and its marks are the means around their 10% and 90% points. Its count includes its share of the bonds, so a formally empty shell has one too.", "Energies are from the Fermi level, and states are counted down to −12 eV, or −17 for Ce 5d and P 3p. A shell may have gaps between its marks, so its centre is a mean and needn't be a level. Weight in a distant band can pull a mark far out, and the centre too.", "Densities of states are of both spins, and are converged to about 5%, except beside narrow peaks and in dips. Those at the Fermi level are averaged over about 0.1 eV, so beside a steep edge they take in its tail.", "The rest of the states lies in shells that aren't named, such as most elements' outer s, or in no orbital, as between the atoms. Most metals' empty p shells aren't projected on, so their neighbours' counts and shares take in part of that weight.", "The d shell of Ce is wide enough to take in part of the neighbours' states, so its weight in the filled states and at the Fermi level can be too high.", "These states are calculated without spin–orbit coupling, which would split Ce 4f.", "The remaining notes are on the crystal's structure and ground state.", "r²SCAN leaves the 4f electron of trivalent Ce at the Fermi level, which can make an insulator a metal. A partly filled 4f shell has several states in r²SCAN, and a calculation can end in one that is up to 0.1 eV per atom above the lowest.", "r²SCAN can give a metal moments that are too large, or that the real one lacks, and can choose the wrong order."], "structure": {"origin_choice": 2, "cell": {"a": 3.875, "c": 7.614}, "sites": [["Ce", "2c", 0.25, 0.25, 0.3144], ["Co", "2a", 0.75, 0.25, 0], ["P", "2c", 0.25, 0.25, 0.8515], ["H", "2b", 0.75, 0.25, 0.5]], "relaxed_in": "r²SCAN", "starting_structure": "a calculated one from the Alexandria database"}, "values": {"filled_shells": {"Ce 5d": {"electrons_per_atom": 2.3, "centre_eV": -3.19, "lower_mark_eV": null, "upper_mark_eV": -0.4}, "Ce 4f": {"electrons_per_atom": 1.1, "centre_eV": -0.48, "lower_mark_eV": -2.8, "upper_mark_eV": 0.0}, "Co 3d": {"electrons_per_atom": 7.9, "centre_eV": -2.18, "lower_mark_eV": -4.5, "upper_mark_eV": -0.7}, "P 3p": {"electrons_per_atom": 3.6, "centre_eV": -4.2, "lower_mark_eV": -5.9, "upper_mark_eV": -1.7}, "H 1s": {"electrons_per_atom": 1.1, "centre_eV": -4.22, "lower_mark_eV": -5.4, "upper_mark_eV": -3.0}}, "states_at_the_fermi_level_per_eV_per_atom": 0.84, "mean_states_per_eV_per_atom_in_ranges_from_the_fermi_level": {"−1.5 to 0 eV": 0.87, "−0.3 to 0 eV": 0.83, "0 to 0.3 eV": 0.51, "0 to 1.5 eV": 1.98}, "shares_at_the_fermi_level_percent": {"Ce 4f": 65, "Co 3d": 15, "Ce 5d": 10, "P 3p": 8, "the rest": 2}, "states_at_the_fermi_level_per_eV_per_atom_of_its_element": {"Ce 5d": 0.33, "Ce 4f": 2.16, "Co 3d": 0.51, "P 3p": 0.27, "H 1s": 0.011}}, "ground_state": {"method": "r²SCAN", "program": "our DFT code", "energy_above_hull_meV_per_atom": 0, "magnetic_order": "ferrimagnetic", "kind_of_order_is_decided_in_this_method": false}, "notes_on_the_results": {"notes": ["Part of Ce 5d lies far down, among the s bands, which pull its lower mark down to −7.6 eV, so that isn't given as a value.", "Within 1.5 eV of the Fermi level the density of states, per eV and atom and averaged over about 0.1 eV, is highest (5.15) at +1.25 eV. Within 1.5 eV of the Fermi level it is lowest (0.38) at +0.35 eV."]}, "run_times": {"this_property": ["Our DFT code, r²SCAN single point with density of states, 2 runs (8 atoms, 2,601-point k-mesh for the density of states, spin-polarised): 52 s (405 k-points) and 3.0 min (1,372 k-points) on 16 vCPUs (Intel Xeon)."]}}